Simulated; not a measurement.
{"fragment": "CH3NCH2", "formula": "C2H5N", "face": "Ti₅Si₃(0001)", "about": "Part of a network of reactions for the thermal atomic layer deposition of Ti5Si3 on itself. The slab was cut from the crystal at rev-vdW-DF2's lattice (a = 7.444, c = 5.105 Å), and is 7.7 Å thick, with its lowest 53% of atoms held and Si and Ti outermost. In rev-vdW-DF2 it had the lowest surface energy of 13 endings of 3 low-index faces that aren't polar, each in its smallest cell, at chemical potentials midway between those of the film's equilibria with its two neighbouring solids. It's a magnet in rev-vdW-DF2, with up to 0.3 μB on an atom, and the learned potentials that proposed its structures take no spin. In rev-vdW-DF2's tests of this slab with Cl, CO and an adatom, a finer k-mesh than the energies' moved an energy of adsorption by up to 0.005 eV (0.2%), and more held layers by 0.08 eV (3.8%), where the percentages are of those energies' mean size. The moments lie in the slab's held underside, and the calculated crystal has none. They vary by a few μB a cell with the method and the k-mesh, at little cost in energy. r²SCAN+rVV10 would make the clean slab a stronger magnet, and 10 meV an atom lower than without spin, but that state isn't used.", "method": "Plane-wave PAW DFT. rev-vdW-DF2 made the structures and vibrations, from starts that learned potentials proposed, and r²SCAN+rVV10, optB88-vdW and RPBE are single points on those structures. optB88-vdW is close kin to rev-vdW-DF2, so their agreement shows little, and RPBE has no dispersion, so it binds large fragments too weakly. A star marks what is adsorbed. Each fragment is alone in its cell on a clean face, where a film that grows is crowded and rough. Energies are electronic, with no zero-point energy unless they say so. The slab is Ti54Si36, with its lowest 48 atoms held, in a cell of 1.44 nm² by 25 Å, with a dipole correction. Its k-mesh is 2×2 shifted for structures and 3×3 shifted for energies, which are extrapolated from a Gaussian smearing of 0.2 eV. Each energy had a search for lower electronic states. rev-vdW-DF2's also tested for a magnet, and the other methods have spin only where it found one. Free molecules and solids were relaxed in rev-vdW-DF2 too, in cells and meshes of their own, and each method has one cutoff for them and the slab. Atoms count as bonded within 1.22 times the sum of their covalent radii plus 0.1 Å, and hollows of different stacking aren't told apart. Wavenumbers are with the slab held still, so by the reduced mass the stretch of a bond to one of its atoms is too low, by up to about half where that atom is much the lighter.", "search": "The learned potential PET-MAD relaxed 112 starts, which were made by docking it at random sites. It then tried 64 changes to the lowest. Another learned potential relaxed 144 more starts. DFT relaxed 4 of the proposed structures.", "known_errors": ["Against 9 binding energies of H, O and small molecules on Ru, Rh and Ir, derived from measurements, the mean absolute error was 0.33 eV (29% of the mean size) in rev-vdW-DF2, 0.49 (43%) in r²SCAN+rVV10, 0.33 (29%) in optB88-vdW and 0.29 (25%) in RPBE. In rev-vdW-DF2, all of them were too strong. RPBE's error is mostly that of NH₃ and two alkanes, which it binds too weakly or not at all. In rev-vdW-DF2, 7 differences between them of over 0.2 eV (0.61 on average) were 25% off, and 100% had the right sign. So rev-vdW-DF2 missed our pass mark (0.2 eV and 25%, with differences under 50% off and 85% right in sign). Trends between faces are barely tested. No measured case had a halogen, a precursor or a large ligand, or was on Mo or a compound.", "A random 75 early fragments were searched again, about three times as hard and from another seed. In rev-vdW-DF2 that found a state over 0.1 eV lower (3% of a mean formation energy) in 6 of them, by at most 0.8 eV. The larger ones among them had had about 50 to 65 starts on PET-MAD, where later ones have 112."], "first_starts_that_became_something_else_on_PET-MAD": {"CH3NCH* + H*": 2}, "adsorption_energy_eV": {"reaction": "CH3NCH2(g) → CH3NCH2*", "rev-vdW-DF2": -2.88, "r²SCAN+rVV10": -3.06, "optB88-vdW": -2.79, "RPBE": -1.59, "range": "1.47 eV, 57% of their mean size (0.27 eV without RPBE)", "signs": "agree"}, "formation_energy_eV": {"reaction": "2 CH4(g) + NH3(g) → CH3NCH2* + 3 H2(g)", "rev-vdW-DF2": 0.23, "r²SCAN+rVV10": 0.43, "optB88-vdW": 0.26, "RPBE": 1.73, "range": "1.50 eV, 226% of their mean size (0.20 eV without RPBE)", "signs": "agree"}, "desorption": {"about": "Whole, by detailed balance with an ideal gas, assuming that every collision sticks with no barrier, on 15 sites a nm². It may react sooner. The adsorbate's atoms vibrate harmonically on a rigid slab, with imaginary modes and those under 50 cm⁻¹ raised to that, which understates the entropy of what is loosely bound.", "°C": [200, 300, 400], "rev-vdW-DF2_zero_point_change_on_adsorbing_eV": 0.01, "free_energy_of_adsorption_at_10_Pa_eV": {"rev-vdW-DF2": [-1.52, -1.24, -0.96], "r²SCAN+rVV10": [-1.71, -1.43, -1.15], "optB88-vdW": [-1.44, -1.16, -0.88], "RPBE": [-0.24, 0.04, 0.32]}, "log10_rate_constant_per_s": {"rev-vdW-DF2": [-12.1, -6.9, -3.2], "r²SCAN+rVV10": [-14.1, -8.5, -4.6], "optB88-vdW": [-11.2, -6.1, -2.6], "RPBE": [1.5, 4.4, 6.4], "range": [15.6, 12.9, 11.0], "range_without_RPBE": [2.9, 2.4, 2.0]}}, "in_rev-vdW-DF2": {"bonded": "C to 1 Si and 1 Ti; H to 1 Ti; N to 3 Ti; C to 1 Ti", "bonds_to_the_slab_Å": {"C1–Si(s)": [2.08], "C1–Ti(s)": [2.19], "H2–Ti(s)": [2.04], "N4–Ti(s)": [2.1, 2.27, 2.32], "C5–Ti(s)": [2.63]}, "own_bonds_Å": {"C1–H2": 1.16, "C1–H3": 1.1, "C1–N4": 1.46, "N4–C5": 1.47, "C5–H6": 1.1, "C5–H7": 1.1, "C5–H8": 1.12}, "bader_charge_e": -1.21, "bader_charges_e": {"C1": -0.31, "H2": -0.04, "H3": 0.06, "N4": -1.23, "C5": 0.29, "H6": 0.03, "H7": 0.03, "H8": -0.04}, "work_function_eV": {"clean": 4.54, "with_it": 4.02}, "d_band_centre_of_the_bonded_atoms_when_clean_eV": 0.95, "moment_of_the_cell_μB": {"clean": 2.07, "with_it": 1.16}, "largest_move_of_a_slab_atom_Å": 0.28, "wavenumbers_cm-1": "154 169 232 264 282 332 412 541 642 865 1033 1042 1085 1098 1178 1356 1408 1475 1495 2335 2731 2927 2960 2985", "poses_and_their_eV_above_it_on_the_structures_mesh": [["C to 1 Si and 1 Ti; H to 1 Ti; N to 3 Ti; C to 1 Ti", 0.0], ["C to 3 Ti; N to 1 Ti", 0.14], ["C to 2 Ti; H to 1 Ti; N to 2 Ti", 0.24], ["C to 3 Ti; H to 1 Ti; N to 1 Si and 1 Ti", 0.3]], "structure_Å": "C1 0.00 0.00 1.48; H2 0.60 -0.95 1.78; H3 -0.60 0.19 2.39; N4 0.89 1.10 1.13; C5 1.72 1.57 2.25; H6 2.17 0.72 2.79; H7 1.13 2.19 2.94; H8 2.55 2.24 1.92; Ti(s) 1.19 -0.80 -0.17; Si(s) -1.36 -0.43 -0.02; Ti(s) -0.44 2.06 -0.18; Ti(s) 2.54 1.85 -0.23"}, "doubts": ["Some of these results are doubtful; see the notes after them."], "notes_on_the_results": {"doubts": ["It has no spin in r²SCAN+rVV10, which would make the slab a stronger magnet. Its energy includes rev-vdW-DF2's change with spin less the clean slab's, of -0.02 eV.", "It had the program's warning on its electronic state: unconfirmed state."]}, "run_times": ["a search for a fragment's poses with the learned potential PET-MAD (98 atoms): 542 s on 16 vCPUs (AMD EPYC).", "relaxations with a learned potential, and not DFT (98 atoms): 24 s on one shared H100.", "rev-vdW-DF2 relaxation of a slab, 5 runs (90 to 98 atoms): 360 to 1,137 s each on 16 vCPUs (AMD EPYC, Intel Xeon).", "rev-vdW-DF2 single point on a slab, with a search for lower electronic states, 5 runs (90 to 98 atoms): 38 to 9,352 s each on 16 vCPUs (AMD EPYC, Intel Xeon).", "r²SCAN+rVV10 single point on a slab, with a search for lower electronic states, 2 runs (90 to 98 atoms): 256 to 334 s each on 16 vCPUs (AMD EPYC, Intel Xeon).", "optB88-vdW single point on a slab, with a search for lower electronic states, 2 runs (90 to 98 atoms): 889 to 3,715 s each on 16 vCPUs (AMD EPYC, Intel Xeon).", "RPBE single point on a slab, with a search for lower electronic states, 2 runs (90 to 98 atoms): 1,175 to 1,185 s each on 16 vCPUs (AMD EPYC).", "rev-vdW-DF2 force constants of an adsorbate by finite differences in the DFT code, 2 runs (98 atoms): 899 to 1,616 s each on 16 vCPUs (AMD EPYC)."]}